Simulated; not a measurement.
{"formula": "Ti3Rh", "space_group": "Cmcm", "property": "Bader charges", "method": {"name": "r²SCAN, with Bader's analysis of the density", "program": "our DFT code", "known_error": "In our tests on over 100 crystals, our DFT code's and VASP's mean charges of an element differed by 0.01 e in the median, and by about 0.3 e at most, in perchlorates, where our DFT code's match a calculation with all the electrons."}, "notes": ["Sites are numbered by element in the order of the structure's list, and are given only where an element's atoms differ by 0.05 e or more.", "A Bader charge is not an oxidation state: in a salt it's usually smaller, and in an alloy it also counts how the atoms share the space.", "Our own script averages the atoms' charges, and gives any maximum of the density on a bond between two like atoms of a non-metal or metalloid to those atoms.", "Electrons between the atoms, as in an electride, count as an atom's unless the density has a maximum there.", "The remaining notes are on the crystal's structure and ground state.", "r²SCAN can give a metal moments that are too large, or that the real one lacks, and can choose the wrong order."], "caution": "The crystal's structure or ground state is in some doubt; see the notes after the results.", "values": {"mean_charges_e": {"Ti": 0.76, "Rh": -2.27}, "charges_of_unlike_sites_e": {"Ti1": 0.37, "Ti2": 0.95}, "mean_basin_volumes_Å3": {"Ti": 12.6, "Rh": 24.9}}, "structure": {"cell": {"a": 6.395, "b": 8.88, "c": 4.422}, "sites": [["Ti", "4c", 0, 0.1096, 0.25], ["Ti", "8g", 0.2417, 0.3755, 0.25], ["Rh", "4c", 0, 0.6284, 0.25]], "relaxed_in": "r²SCAN", "starting_structure": "a calculated one from the Open Quantum Materials Database"}, "ground_state": {"method": "r²SCAN", "program": "our DFT code", "energy_above_hull_meV_per_atom": 32, "magnetic_order": "antiferromagnetic"}, "notes_on_the_results": {"notes": ["The remaining notes are on the crystal's structure and ground state.", "Another structure of this formula, one built by analogy with a form of Ti₃Ru, in space group Immm, lies 7 meV per atom below the crystal."]}, "run_times": {"this_property": ["Our DFT code, r²SCAN single point with Bader charges (16 atoms, 336 k-points, spin-polarised): 60 s on 16 vCPUs (AMD EPYC)."]}}